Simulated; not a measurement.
{"formula": "Mg2Si2As3P", "space_group": "C2", "property": "point defect", "of": {"defect": "Ni on Mg's site"}, "method": {"name": "HSE06 supercell at one k-point, with the atoms held where r²SCAN left them after a search in PBEsol, and corrected for its size", "program": "VASP 6.6.1, with our DFT code for the band gap and the permittivities, and pydefect 0.10.1 for the correction", "known_error": "Twelve levels of V to Ni in five semiconductors, none an oxide or halide, lay 0.2 eV too near the valence band on average and up to 0.75."}, "notes": ["Charges from +4 to −2 were calculated, in a supercell of 48 atoms whose images lie 10.7 Å apart. There, at one mean-value k-point, away from Γ, VASP relaxed 32 defect structures with PBEsol, and then, with r²SCAN, the best at each charge that the defect held. A relaxation stops, often at its first step in the second functional, once it is predicted to gain under 4 meV more in the first or 8 meV in the second, and that gain is counted. One that runs out of steps may have up to 50 meV left. The size correction (after Kumagai and Oba) uses a static permittivity of 10.6 to 10.9 by axis.", "VASP then ran HSE06 on five of the defect's structures and on the perfect cell, with the atoms held. Those are the states that were stable in r²SCAN or might become so, with any other spin that lay lowest in PBEsol but that neither of the two could hold, and the hybrid hasn't tested any other charge. The valence-band top is the perfect cell's highest level, moved by r²SCAN's step from its k-point to the true top, and the gap of 1.8 eV is HSE06's by our DFT code.", "An electron that might trap itself beside it wasn't sought. Only the nearest neighbours are listed, so longer bonds may be left out.", "The remaining notes are on the crystal's structure and ground state.", "The gap in r²SCAN is typically 20 to 30% too narrow, by our tests."], "caution": "Some of these results are doubtful; see the notes after them.", "values": {"host_band_gap_eV": 1.84, "stable_charges": [0, -1], "transition_levels": [{"charges": "0/-1", "above_valence_band_eV": 1.13, "below_conduction_band_eV": 0.71}]}, "structure": {"cell": {"a": 12.021, "b": 5.885, "c": 5.848, "beta": 118.53}, "sites": [["Mg", "4c", 0.1212, 0, 0.8647], ["Si", "4c", 0.123, 0.4879, 0.3784], ["As", "2a", 0, 0.7034, 0], ["As", "4c", 0.2501, 0.7409, 0.7149], ["P", "2b", 0, 0.2853, 0.5]], "relaxed_in": "r²SCAN", "starting_structure": "a calculated one from the Open Quantum Materials Database"}, "ground_state": {"method": "r²SCAN", "program": "our DFT code", "energy_above_hull_meV_per_atom": 2, "magnetic_order": "none"}, "notes_on_the_results": {"notes": ["As the Fermi level rises through the gap, the defect's charge goes from 0 to −1. (0/−1) lies 1.13 eV above the valence-band top and 0.71 eV below the conduction-band bottom. No positive state was found to be stable in the gap (though the crossing (+1/0) lies only 0.06 eV inside the valence band).", "Counting from the valence-band top, the study from r²SCAN's energies, in the same gap, has (+1/0) at 0.20 eV; (0/−1) at 1.15 eV.", "At a charge of 0, with two unpaired electrons and 84% of the atoms' spin on one Ni, it has 1 P at 2.28 Å and 3 As at 2.42 to 2.46 Å, where Mg had 1 P at 2.55 Å and 3 As at 2.61 Å. At a charge of −1, with one unpaired electron and 94% of the atoms' spin on one Ni, it has 1 P at 2.27 Å and 3 As at 2.41 Å, where Mg had 1 P at 2.55 Å and 3 As at 2.61 Å.", "At a charge of +4 and +2 at least one starting structure didn't settle, or rearranged the whole cell, and is left out. Where Ni has a partly filled d or f shell, its levels are less sure, since its structures and spins come from semilocal functionals, and a hybrid too can misplace such a shell.", "In r²SCAN another spin lay about as low at a charge of +1. The hybrid may not have been run with that spin, so such a charge may be more stable than it seems here."]}, "run_times": {"this_property": ["Our DFT code, r²SCAN single point (8 atoms, 60 k-points): 12 s on 4 vCPUs (Intel Xeon Platinum 8259CL).", "Our DFT code, HSE06 single point with band energies (8 atoms, 60 k-points, bands at 4 k-points): 65 s on 16 vCPUs (AMD EPYC).", "Our DFT code, r²SCAN single point with band energies (8 atoms, 5×5×5 k-mesh, bands at 4 k-points): 11 s on 4 vCPUs (AMD EPYC).", "Our DFT code, r²SCAN DFPT Γ-point phonons, permittivity and Born charges with their ground state (8 atoms, 75 k-points, further k-points of its own for the field's response): 75 s on 4 vCPUs (Intel Xeon 6975P-C).", "pydefect, finite-size charge corrections, 38 runs: 2 to 3 s each on 4 vCPUs, summing to 78 s.", "Its runs, timed or not, include those on the perfect crystal, and the semilocal search for the defect's structures."]}}